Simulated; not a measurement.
{"material": "amorphous Bi₆₄La₂₁Nb₁₅ oxide", "family": "optical oxide films and glasses", "design": {"base": "Bi", "second": "Nb", "second_percent": 15, "third": "La", "third_percent": 21, "fourth": null, "fourth_percent": 0}, "nominal_atomic_percent": {"Bi": 24.15, "La": 7.92, "Nb": 5.66, "O": 62.26}, "method": "The learned potential PET-MAD-S 1.6 cooled 6 melts of about 101 atoms (starting temperature 3500 to 4200 K) at 76 to 93 K/ps, with its pressure corrected to DFT's, to 45% of their starting temperature, and then to 300 K in a few ps. r²SCAN+rVV10 then relaxed each glass's atoms and volume at 0 K. Springs kept the hot anions from pairing. So fast a quench leaves more disorder than a real glass has, and the composition may really crystallise or unmix. VASP then calculated the cells in r²SCAN+rVV10 at one k-point, without spin. A cell counts as relaxed if no force is over 0.15 eV/Å. A learned potential proposes how the ions follow a strain or a field, and directions in which it slides are pinned. That can leave one cell's modulus a fifth too high. The moduli are Voigt's averages, an upper bound. Neighbours are counted within 1.32 times the cation's usual distance to its three nearest anions, and their means are over the cations. The mean bond length averages each kind of bond's median. The formation energy is from the elements' crystals and molecules, whose runs had their own cutoff and k-meshes, with no correction. ε∞ and the Born charges are plain r²SCAN's. ε∞ and the Born charges are from our DFT code, by perturbation theory on a 3×3×3 mesh, and the ions' part of κ from its r²SCAN+rVV10 forces at one k-point. For the charges and the ions' part, our DFT code first relaxed each cell's atoms and volume again, in r²SCAN+rVV10. ε∞, the other values and any relaxed structure shown are of the cells as VASP had relaxed them. The spectrum is VASP's r²SCAN+U, with a U of 3 eV on La's 4f shell, in Dudarev's form. It is of independent electrons on a 2×2×2 mesh, with the empty bands raised by HSE06's shift from r²SCAN+U's levels. Tauc's line is fitted where α is 30,000 to 200,000 per cm, and no gap is given where it ends well below the cells' lowest transitions. The index is at 633 nm, from our DFT code's ε∞, with that spectrum's dispersion.", "check_against_measurements": {"summary": "Against measurements on dense films and bulk glasses of oxides and oxynitrides, this method's mean error, and its root-mean-square error in a change, were: density 1% low and 5% (45 cases); Young's modulus 18% low and 21% (29 cases); index 1% high and 3% (34 cases); dielectric constant κ 3% low and 37% (76 cases); Tauc gap 13% low and 23% (31 cases, and 1 with no value). Over amorphous materials of all sorts, they were 1% high and 2% for 50 bond lengths, and 1% high and 13% for 53 coordination numbers. No formation energy or thermal conductivity was compared. Those cases had ε∞, the Born charges and the forces from VASP, so the index and κ with our DFT code's haven't been compared with measurements. Those cases had no U on La, so the Tauc gap and the index with it haven't been compared with measurements.", "properties": {"density": {"bar": "met", "least_change_taken_as_resolved": "12%"}, "Young's modulus": {"bar": "missed, with an error in a change of 21% (23% among films), against a bar of 11% and 64% for predicting no change", "least_change_taken_as_resolved": "26%"}, "refractive index": {"bar": "missed, with an error in a change of 4.1% among films, against a bar of 3.5% and 19% for predicting no change", "least_change_taken_as_resolved": "7%"}, "dielectric constant κ": {"bar": "missed, with an error in a change of 37% (45% among films), against a bar of 15% and 90% for predicting no change", "least_change_taken_as_resolved": "57%"}, "Tauc gap": {"bar": "missed, with an error in a change of 23%, against a bar of 9% and 39% for predicting no change", "least_change_taken_as_resolved": "26%"}, "mean bond length": {"bar": "missed, with an error in a change of 2.7% among films, against a bar of 2% and 22% for predicting no change", "least_change_taken_as_resolved": "4%"}, "mean coordination number": {"bar": "missed, with an error in a change of 13% (15% among films), against a bar of 10% and 69% for predicting no change", "least_change_taken_as_resolved": "17%"}}}, "density_g_per_cm3": {"mean": 7.27, "standard_error": 0.134, "cells": 6}, "youngs_modulus_gpa": {"mean": 50.784, "standard_error": 2.854, "cells": 6}, "refractive_index": {"mean": 2.295, "standard_error": 0.02, "cells": 4}, "static_dielectric_constant": {"mean": 26.205, "standard_error": 1.254, "cells": 4}, "tauc_gap_ev": {"mean": 3.251, "standard_error": 0.08, "cells": 4}, "mean_coordination": {"mean": 5.557, "standard_error": 0.082, "cells": 6}, "mean_bond_length_angstrom": {"mean": 2.291, "standard_error": 0.005, "cells": 6}, "formation_energy_ev_per_atom": {"mean": -2.114, "standard_error": 0.013, "cells": 6}, "reuss_lower_bound_on_youngs_modulus_gpa": 45.106, "neighbours": {"Bi": {"O": {"number": 4.979, "median_distance_angstrom": 2.269}}, "La": {"O": {"number": 7.479, "median_distance_angstrom": 2.508}}, "Nb": {"O": {"number": 5.324, "median_distance_angstrom": 1.952}}, "O": {"Bi": {"number": 1.934, "median_distance_angstrom": 2.269}, "La": {"number": 0.955, "median_distance_angstrom": 2.508}, "Nb": {"number": 0.481, "median_distance_angstrom": 1.952}}}, "spectrum": {"note": "Near and below the gap it includes the defect states that so fast a quench leaves.", "photon_energy_ev": [2.3, 2.8, 3.3, 3.8, 4.3, 4.8, 5.3, 5.8, 6.3], "epsilon_2": [0.0, 0.0, 0.068, 0.596, 1.769, 3.19, 4.648, 5.799, 6.302]}, "notes_on_the_results": {"remarks": ["Cell 1's response to a field is kept, but is doubtful. Our DFT code's relaxation rearranged it, moving an atom by 1.3 Å, so the ions' part of its κ is of a different structure from its other values.", "HSE06's highest filled and lowest empty levels at Γ, which may be a defect's, lie 3.28, 3.58, 3.11, 3.26 eV apart in the cells. It puts the six levels on each side of the gap 0.73 eV further apart, on average, than r²SCAN+U does.", "Tauc's line is fitted to the cells' mean r²SCAN+U spectrum of independent electrons, raised by that much, where α is 30,000 to 200,000 cm⁻¹. α first reaches 10,000 cm⁻¹ at 3.50 eV and 100,000 cm⁻¹ at 4.15 eV.", "The cells' own indices are 2.316, 2.290, 2.242, 2.332, and those cells' mean density is 7.414 g/cm³."]}, "run_times": ["r²SCAN response to a field in our DFT code, 8 runs (100 to 101 atoms): 41 to 48 s each on one H100.", "r²SCAN+rVV10 relaxation in our DFT code, 4 runs (100 to 101 atoms): 189 to 393 s each on 8 vCPUs (AMD EPYC, Intel Xeon).", "r²SCAN+rVV10 force constants in our DFT code, along moves proposed by the learned potential PET-MAD-S 1.6, 4 runs (100 to 101 atoms): 182 to 254 s each on 8 vCPUs (AMD EPYC)."]}